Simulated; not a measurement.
{"step": "MoBr4* → MoBr3* + Br*", "covered_by": "CH3*, 10 in the cell, or 7.4 a nm²", "face": "Mo₃Si(110)", "about": "Part of a network of reactions for the thermal atomic layer deposition of Mo3Si on itself. The slab was cut from the crystal at rev-vdW-DF2's lattice (a = 4.891 Å), and is 6.7 Å thick, with its lowest 44% of atoms held and Si outermost. In rev-vdW-DF2 it had the lowest surface energy of 15 endings of 5 low-index faces that aren't polar, each in its smallest cell, at chemical potentials midway between those of the film's equilibria with its two neighbouring solids. In rev-vdW-DF2's tests of this slab with Cl, CO and an adatom, a finer k-mesh than the energies' moved an energy of adsorption by up to 0.008 eV (0.5%), a wider cell (where the site was the same) by 0.005 eV (0.3%), and more held layers by 0.05 eV (3.1%), where the percentages are of those energies' mean size.", "method": "Plane-wave PAW DFT in our DFT code. rev-vdW-DF2 made the structures and vibrations, from starts that learned potentials proposed, and r²SCAN+rVV10, optB88-vdW and RPBE are single points on those structures. optB88-vdW is close kin to rev-vdW-DF2, so their agreement shows little. RPBE has no dispersion, so it binds large fragments too weakly, to the slab and to each other. A star marks what is adsorbed. Energies are electronic, with no zero-point energy unless they say so. PET-MAD ran with D3 dispersion. The slab is Mo48Si24, with its lowest 32 atoms held, in a cell of 1.35 nm² by 25 Å, with a dipole correction. Its k-mesh is 2×2 shifted for structures and 3×3 shifted for energies, which are extrapolated from a Gaussian smearing of 0.2 eV. Each energy had a search for lower electronic states. rev-vdW-DF2's also tested for a magnet, and the other methods have spin only where it found one. In a bond or a structure the slab's atoms are marked (s) and the layer's (l), and z is from the slab's highest atom under the layer alone. Atoms count as bonded within 1.22 times the sum of their covalent radii plus 0.1 Å, and hollows of different stacking aren't told apart. Wavenumbers are with the slab held still, so by the reduced mass the stretch of a bond to one of its atoms is too low, by up to about half where that atom is much the lighter. The layer is held still too, so the stretch of a heavy atom's bond to one of its light atoms can be several times too low. The layer's copies are spectators, and whatever the equation names is added to them. Every structure has that same count, which stay whole on the slab but are arranged anew, and its energy is taken against the layer alone, as its own search arranged it, which needn't be the lowest way. What is added can squeeze the spectators into the rest of a small cell, which can cost more than on a wide face at this coverage. Only a metal atom that is added, bare or in a complex, may bond to spectators, and not if one of its ligands is their like. Any other bond to one counts as another species, and so as another step. Whether such a layer would form, or last at a process's temperature, isn't tested here. Each reactant and product is at its lowest found, in a cell of its own with the whole layer. But MoBr4* was sought by landing the free molecule, so a lower form may lie behind a barrier. A path may pass through such a form, and the values still count from the given one.", "the_layer_alone_in_rev-vdW-DF2": {"copies_by_their_bonds": {"C to 1 Si": 8, "C to 1 Mo": 2}}, "search": "The learned potential PET-MAD began 18 scans and 40 guesses with the bonds half made, tried tops in 80 further arrangements of the spectators, and refined the lowest. A further search put DFT's top on the clean face among the spectators. DFT tried only the lowest few paths, and a lower one may exist. Moves between sites, of the spectators too, are taken to be faster than the step.", "known_errors": ["Against 15 barriers of small molecules on Ru, Rh, Ir and NiAl, derived from measurements (three are those of functionals that match molecular beams, one of them RPBE), the mean absolute error was 0.41 eV (46% of the mean size) in rev-vdW-DF2, 0.50 (55%) in r²SCAN+rVV10, 0.35 (39%) in optB88-vdW and 0.16 (18%) in RPBE. On average rev-vdW-DF2 put the 7 from the gas 0.56 eV (77%) too low, the 5 splittings on the surface 0.29 eV (31%) too low and the 3 recombinations 0.28 eV (22%) too high. In rev-vdW-DF2, 29 differences between them of over 0.2 eV (0.87 on average) were 58% off, and 86% had the right sign. So rev-vdW-DF2 missed our pass mark (0.2 eV and 25%, with differences under 50% off and 85% right in sign). RPBE met it. Trends between faces are barely tested. No measured case had a halogen, a precursor or a large ligand, or was on Mo or a silicide.", "In all 26 whole reactions that were checked against tabulated enthalpies (of metal halides, carbonyls and RuO₄), all four methods put the way from the gaseous precursor to the film too far uphill, by a mean 1.6 to 1.9 eV a molecule (47% to 57% of the mean size). Their spread doesn't show this error, and how it's shared among the steps is unknown.", "That check is of clean faces. Among spectators only two values were checked, water's binding among O on Ru and CO's barrier to burning among O on Rh (with 0.44 of a layer, against the measured 0.5), and the mean absolute error was 0.18 eV (20% of the mean size) in rev-vdW-DF2, 0.33 (37%) in r²SCAN+rVV10, 0.18 (21%) in optB88-vdW and 0.27 (30%) in RPBE. These are too few for a pass.", "A lower arrangement may exist. A fragment that is no step's reactant has seldom had such a start.", "Of 161 random states and tops on covered faces, a search twice as long from another seed found one lower by over 0.1 eV for 29 (18%), by 1.12 eV at most, and only a higher one for 25. It found one for 1 of the 2 that had none.", "In 14 random cases with no spin in the narrower cells, VASP's r²SCAN+rVV10 gave the saddles' heights over their two ends within 0.008 eV of this program's on average (1.0% of their mean size), and 0.04 eV at worst."], "outcome": "On the lowest proposed path DFT found no saddle, and its start relaxed straight to the products. The top is no stationary point: DFT relaxed it with its reacting coordinates held where PET-MAD's path was highest, and with springs on any other bond within the adsorbate that was about to part.", "top_above_the_reactants_eV": {"covered": {"rev-vdW-DF2": 0.6, "r²SCAN+rVV10": 0.71, "optB88-vdW": 1.03, "RPBE": 3.3, "range": "2.70 eV, 191% of their mean size (0.43 eV without RPBE)"}, "clean": {"rev-vdW-DF2": 0.17, "r²SCAN+rVV10": 0.17, "optB88-vdW": 0.23, "RPBE": 0.31}}, "top_above_the_free_molecule_eV": {"covered": {"rev-vdW-DF2": 0.16, "r²SCAN+rVV10": 0.19, "optB88-vdW": 0.42, "RPBE": 3.51, "range": "3.35 eV, 313% of their mean size (0.26 eV without RPBE)", "signs": "agree"}, "clean": {"rev-vdW-DF2": -3.44, "r²SCAN+rVV10": -3.16, "optB88-vdW": -3.29, "RPBE": -1.42}}, "rates": {"about": "By transition-state theory, at kT/h over the highest in free energy of the top and the two sides, with no tunnelling, diffusion or count of equivalent paths. Where two fragments meet, a constant is per site, and is to be multiplied by both coverages. The adsorbate's atoms vibrate harmonically on a rigid slab, with imaginary modes and those under 50 cm⁻¹ raised to that, which understates the entropy of what is loosely bound. They leave out the layer's own vibrations and the entropy of its arrangements. The products apart have no energy here, so no rise to them is counted.", "°C": [200, 300, 400], "forward": {"rev-vdW-DF2_zero_point_change_to_the_top_eV": 0.02, "rev-vdW-DF2_prefactor_over_the_top_at_300_°C_per_s": "2.1e+09", "log10_rate_constant_per_s": {"rev-vdW-DF2": [2.7, 3.8, 4.6], "r²SCAN+rVV10": [1.5, 2.9, 3.8], "optB88-vdW": [-1.8, 0.1, 1.4], "RPBE": [-26.0, -19.9, -15.6], "range": [28.7, 23.7, 20.2], "range_without_RPBE": [4.5, 3.7, 3.2]}}, "from_the_gas": {"about": "Of an ideal gas that is trapped at every collision, and then either leaves or takes this step, on 15 sites a nm². It assumes a free way to where the path begins, which may be a ready hole in the layer, so the real chance may be orders of magnitude lower.", "collisions_per_site_and_s_at_10_Pa": [4000.0, 3600.0, 3300.0], "log10_chance_per_collision_if_the_way_in_is_free": {"rev-vdW-DF2": [-10.2, -9.7, -9.3], "r²SCAN+rVV10": [-10.5, -9.9, -9.5], "optB88-vdW": [-12.9, -11.9, -11.2], "RPBE": [-45.9, -39.2, -34.4], "range": [35.7, 29.5, 25.1], "range_without_RPBE": [2.7, 2.2, 1.9]}}}, "in_rev-vdW-DF2": {"apart": {"MoBr4*": "it lies clear of the slab"}, "along_the_path": {"top": {"eV_against_the_top_on_the_structures_mesh": 0.0, "parting_Mo1–Br3_Å": 3.15, "bonded": "Mo to 2 Mo and 2 Si; Br to 1 Mo (×2); Br to 1 Mo and 1 Si; Mo to a spectator's C"}, "after": {"eV_against_the_top_on_the_structures_mesh": -0.46, "parting_Mo1–Br3_Å": 3.75, "bonded": "Mo to 2 Mo and 2 Si; Br to 1 Mo and 1 Si (×2); Br to 1 Mo; Mo to a spectator's C (×2); Mo to a spectator's H"}}, "at_the_top": {"bonds_to_the_slab_Å": {"Mo1–Mo(s)": [2.57, 2.92], "Mo1–Si(s)": [2.61, 2.85], "Br2–Mo(s)": [2.66], "Br3–Mo(s)": [2.57], "Br5–Si(s)": [2.64], "Br5–Mo(s)": [2.75]}, "own_bonds_Å": {"Mo1–Br2": 2.5, "Mo1–Br3": 3.15, "Mo1–Br4": 2.61, "Mo1–Br5": 2.54}, "bader_charge_e": -0.88, "bader_charges_e": {"Mo1": 0.94, "Br2": -0.41, "Br3": -0.44, "Br4": -0.54, "Br5": -0.42}, "work_function_eV": {"the_layer_alone": 4.2, "with_it": 4.97}, "moment_of_the_cell_μB": 0.36, "wavenumbers_cm-1": "50 65 88 102 119 122 129 137 141 151 156 164 192 232 273", "to_the_nearest_spectators_Å": ["Mo1–C(l) 2.34", "Br2–H(l) 2.45", "Br3–H(l) 2.51"], "structure_Å": "Mo1 0.00 0.00 1.60; Br2 2.45 0.27 2.03; Br3 -1.78 2.59 1.77; Br4 -0.29 0.41 4.16; Br5 -2.47 -0.57 1.63; Mo(s) -1.13 -0.05 -0.71; Mo(s) 1.94 0.15 -0.58; Si(s) 0.45 -2.02 -0.01; Si(s) 0.58 2.30 0.01; Mo(s) -1.89 3.06 -0.75; Si(s) -3.78 0.82 -0.18; C(l) 0.02 -2.30 1.98; H(l) 2.53 -2.18 2.01; H(l) -4.09 1.69 2.18"}}, "notes": ["MoBr4* is bound differently on the clean face (Mo to 3 Mo and 1 Si; Br to 1 Mo (×2); Br to 1 Si (×2)), so the two faces' values are of unlike states.", "In RPBE the reactant lies above the free molecule at this structure, so barriers and rates from that state mean little there."], "doubts": ["The barrier to getting through the layer from the gas has no estimate here, and may be what limits this step.", "Some of these results are doubtful; see the notes after them."], "notes_on_the_results": {"doubts": ["On PET-MAD 58 of 112 starts of MoBr4* on the clean face broke up, so it may split as it lands. Its state is only the lowest that stayed whole.", "Another path has a saddle in rev-vdW-DF2, at +1.00 eV from this top."]}, "run_times": ["a search for a fragment's layers with the learned potential PET-MAD (168 atoms): 8,028 s on 16 vCPUs (AMD EPYC).", "anneals by molecular dynamics, and relaxations with a learned potential, and not DFT (112 atoms): 88 s on one shared H100.", "relaxations with a learned potential, and not DFT (112 atoms): 1 s on one shared H100.", "rev-vdW-DF2 relaxation of a slab in our DFT code, 5 runs (112 atoms): 105 to 276 s each on 16 vCPUs (AMD EPYC, Intel Xeon).", "rev-vdW-DF2 single point on a slab in our DFT code, with a search for lower electronic states, 4 runs (112 to 117 atoms): 89 to 826 s each on 16 vCPUs (AMD EPYC, Intel Xeon).", "a search for a fragment's poses with the learned potential PET-MAD (77 atoms): 1,375 s on 16 vCPUs (AMD EPYC).", "a search for a step's saddles with the learned potential PET-MAD, 3 runs (77 to 117 atoms): 1,229 to 2,047 s each on 16 vCPUs (AMD EPYC, Intel Xeon).", "a search for a fragment's poses among spectators with the learned potential PET-MAD (117 atoms): 1,133 s on 16 vCPUs (Intel Xeon).", "rev-vdW-DF2 search for a saddle and its ends in our DFT code, with the learned potential PET-MAD choosing the steps, 3 runs (117 atoms): 1,115 to 1,365 s each on 16 vCPUs (AMD EPYC, Intel Xeon).", "r²SCAN+rVV10 single point on a slab in our DFT code, with a search for lower electronic states (112 atoms): 165 s on 16 vCPUs (AMD EPYC).", "optB88-vdW single point on a slab in our DFT code, with a search for lower electronic states (112 atoms): 75 s on 16 vCPUs (AMD EPYC).", "RPBE single point on a slab in our DFT code, with a search for lower electronic states (112 atoms): 93 s on 16 vCPUs (Intel Xeon).", "r²SCAN+rVV10 single point on a slab in our DFT code, with a search for lower electronic states (117 atoms): 244 s on 32 vCPUs (AMD EPYC).", "optB88-vdW single point on a slab in our DFT code, with a search for lower electronic states (117 atoms): 231 s on 32 vCPUs (AMD EPYC).", "RPBE single point on a slab in our DFT code, with a search for lower electronic states (117 atoms): 111 s on 32 vCPUs (AMD EPYC).", "rev-vdW-DF2 force constants of an adsorbate by finite differences in our DFT code (117 atoms): 1,625 s on 16 vCPUs (Intel Xeon)."]}